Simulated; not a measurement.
{"formula": "La2PdPtO6", "space_group": "C2/m", "property": "elastic stiffness", "method": {"name": "r²SCAN, from the stresses under strains of about 1% with the atoms relaxed, at 0 K", "program": "dft", "known_error": "In our tests of r²SCAN on semiconductors and insulators without moments, the bulk modulus was typically 6% from the measured one (167 crystals), and the shear modulus 4%, mostly too high (57)."}, "notes": ["The constants are the independent ones, in Voigt's notation, with x along a and y in the plane of a and b.", "The first three moduli are a polycrystal's, as Hill's means of Reuss's and Voigt's bounds, and they give the sound speeds and the Debye temperature. The hydrostatic bulk modulus is a single crystal's, in the limit of zero pressure. The minimum conductivity is Cahill's estimate of what vibrations alone would carry in the same solid fully disordered, at high temperature, and isn't the crystal's.", "An elastically stable crystal can still have unstable vibrations.", "The values leave out spin–orbit coupling."], "caution": "Some of these results are doubtful; see the notes after them.", "structure": {"cell": {"a": 10.638, "b": 5.369, "c": 5.138, "beta": 112.42}, "sites": [["La", "4i", 0.2344, 0, 0.7194], ["Pd", "2a", 0, 0, 0], ["Pt", "2d", 0, 0.5, 0.5], ["O", "4i", 0.3048, 0, 0.2145], ["O", "8j", 0.0805, 0.2487, 0.3144]], "relaxed_in": "r²SCAN", "starting_structure": "a calculated one from the Alexandria database"}, "values": {"bulk_modulus_GPa": 156, "shear_modulus_GPa": 39.3, "young_modulus_GPa": 109, "poisson_ratio": 0.38, "elastically_stable": true, "elastic_constants_GPa": {"C11": 194, "C12": 96.8, "C13": 108, "C22": 239, "C23": 171, "C33": 276, "C44": 99.2, "C55": 16.1, "C66": 22.1, "C15": 6.7, "C25": -1.2, "C35": 18.5, "C46": -9.7}, "density_g_per_cm3": 8.27, "hydrostatic_bulk_modulus_GPa": 149, "bulk_modulus_bounds_GPa": [149, 162], "shear_modulus_bounds_GPa": [28.8, 49.8], "universal_anisotropy_index": 3.7, "bulk_over_shear_modulus": 3.96, "young_moduli_along_x_y_z_GPa": [144, 117, 125], "linear_compressibilities_along_x_y_z_per_TPa": [3.67, 1.75, 1.3], "longitudinal_sound_speed_km_per_s": 5.01, "transverse_sound_speed_km_per_s": 2.18, "mean_sound_speed_km_per_s": 2.46, "debye_temperature_K": 307, "minimum_lattice_thermal_conductivity_W_per_m_K": 0.92}, "ground_state": {"method": "r²SCAN", "program": "dft", "energy_above_hull_meV_per_atom": 58, "magnetic_order": "none"}, "notes_on_the_results": {"notes": ["The crystal is so anisotropic that its polycrystal's shear modulus, and what follows from that, is only a rough guide.", "The remaining notes are on the crystal's structure and ground state.", "In our tests on compounds of Rh, Ir, Pd, Pt or Au with oxygen or a halogen, so narrow a gap in r²SCAN was typically 45 to 65% narrower than HSE06's, which may itself be too wide."]}, "run_times": {"this_property": ["r²SCAN relaxation in a fixed cell for the elastic constants, 9 runs (10 atoms, 432 k-points): from 14 s (2 steps) to 37 s (5 steps) on 16 vCPUs (AMD EPYC), summing to 3.4 min.", "r²SCAN single point for the elastic constants (10 atoms, 432 k-points): 20 s on 4 vCPUs (AMD EPYC).", "Together these used 56 vCPU-minutes."]}}